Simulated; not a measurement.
{"formula": "NiIrSbO6", "space_group": "P4_2nm", "property": "altermagnetism and spin splitting", "method": {"name": "r²SCAN+U (U = 2.4 eV on Ni)", "program": "dft", "known_error": "Its classing of a given order agreed with a second analysis for all 137 antiferromagnets in our tests, so it is as sure as the calculated order and structure."}, "notes": ["In the calculated order, spins are parallel out to 3.13 Å, and opposed in half of the Ir–Ni pairs at 3.58 Å and in all of the Ir–Ir pairs at 4.57 Å. The real crystal's pattern can be another.", "The values leave out spin–orbit coupling.", "The remaining notes are on the crystal's structure and ground state.", "The magnetic orders were compared without spin–orbit coupling, which is strong on Ir, and can change which is lowest.", "r²SCAN+U can choose the wrong magnetic order, or give one to a crystal that really has none."], "caution": "The crystal's structure or ground state is in some doubt; see the notes after the results.", "values": {"is_altermagnet": false, "largest_spin_moment_within_a_sphere_μB": 1.67, "best_other_order_less_best_altermagnet_meV_per_magnetic_atom": -28}, "structure": {"cell": {"a": 4.574, "c": 9.334}, "sites": [["Ni", "2a", 0, 0, 0], ["Ir", "2a", 0, 0, 0.3356], ["Sb", "2a", 0, 0, 0.6685], ["O", "4c", 0.1909, 0.1909, 0.4981], ["O", "4c", 0.1934, 0.1934, 0.1701], ["O", "4c", 0.2015, 0.2015, 0.8314]], "relaxed_in": "r²SCAN+U (U = 2.4 eV on Ni)", "starting_structure": "a calculated one from the Alexandria database"}, "ground_state": {"method": "r²SCAN+U", "program": "dft", "energy_above_hull_meV_per_atom": 34, "magnetic_order": "antiferromagnetic"}, "notes_on_the_results": {"notes": ["It isn't an altermagnet, since a translation takes one spin's atoms to the other's, which makes the two spins' bands the same at every k-point. Of the orders that were searched, the best altermagnet lies 28 meV per Ni or Ir atom higher.", "The remaining notes are on the crystal's structure and ground state.", "The crystal has moments on Ir, which has no U, and in our tests on such compounds the gap in r²SCAN+U was typically a third of HSE06's."]}}